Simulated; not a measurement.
{"formula": "Y6SbP3Se2", "space_group": "C2/m", "property": "Bader charges", "method": {"name": "r²SCAN, with Bader's analysis of the density", "program": "our DFT code", "known_error": "In our tests on over 100 crystals, our DFT code's and VASP's mean charges of an element differed by 0.01 e in the median, and by about 0.3 e at most, in perchlorates, where our DFT code's match a calculation with all the electrons."}, "notes": ["Sites are numbered by element in the order of the structure's list, and are given only where an element's atoms differ by 0.05 e or more.", "A Bader charge is not an oxidation state: in a salt it's usually smaller, and in an alloy it also counts how the atoms share the space.", "Our own script averages the atoms' charges, and gives any maximum of the density on a bond between two like atoms of a non-metal or metalloid to those atoms.", "Electrons between the atoms, as in an electride, count as an atom's unless the density has a maximum there.", "The values leave out spin–orbit coupling."], "values": {"mean_charges_e": {"Y": 1.8, "Sb": -1.74, "P": -2.01, "Se": -1.5}, "charges_of_unlike_sites_e": {"Y1": 1.83, "Y2": 1.8, "Y3": 1.77}, "mean_basin_volumes_Å3": {"Y": 15.7, "Sb": 38.7, "P": 31.4, "Se": 32.8}}, "structure": {"cell": {"a": 17.929, "b": 4.079, "c": 8.248, "beta": 104.1}, "sites": [["Y", "4i", 0.1625, 0, 0.5947], ["Y", "4i", 0.1728, 0, 0.0734], ["Y", "4i", 0.4963, 0, 0.2651], ["Sb", "2a", 0, 0, 0], ["P", "2c", 0, 0, 0.5], ["P", "4i", 0.3329, 0, 0.1685], ["Se", "4i", 0.3314, 0, 0.6632]], "relaxed_in": "r²SCAN", "starting_structure": "a calculated one from the Alexandria database"}, "ground_state": {"method": "r²SCAN", "program": "our DFT code", "energy_above_hull_meV_per_atom": 20, "magnetic_order": "none"}, "run_times": {"this_property": ["Our DFT code, r²SCAN single point with Bader charges (12 atoms, 288 k-points): 15 s on 16 vCPUs (AMD EPYC)."]}}